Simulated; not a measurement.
{"formula": "FrTl2Cl3", "space_group": "I4/mmm", "property": "electric field gradients and quadrupole couplings", "method": {"name": "r²SCAN+rVV10", "program": "dft", "known_error": "In our tests on 74 crystals, 83 quadrupole couplings of various elements lay typically 10% from the measured ones, and within 25% four times in five, though small ones can be far off."}, "notes": ["The gradients are for atoms at rest. Vzz is the tensor's principal value of largest size. A coupling is the size of eQVzz/h, for the isotope's tabulated quadrupole moment Q (Stone, IAEA, INDC(NDS)-0833, 2021). A site's number counts its element's sites in the structure's order.", "Spin–orbit coupling is left out, which can move the gradients at and beside Tl. In our tests it moved some heavy elements' by next to nothing, and Bi's in Bi₂Se₃ by over half.", "We haven't compared a gradient at Fr and Tl with measurement, so the known error doesn't cover it.", "The remaining notes are on the crystal's structure and ground state.", "Nearly all the compounds of Fr from which the hull is built are copies of like elements' compounds, so a missing competing phase is likelier than usual.", "Without spin–orbit coupling, the gap in r²SCAN+rVV10 of a halide of Tl or Pb is typically about 10% too narrow.", "With spin–orbit coupling a gap in r²SCAN+rVV10 is usually too narrow, so it needn't be nearer the real one than the gap without."], "values": {"sites": {"Fr": {"Vzz_1e21_V_per_m2": 12.2, "asymmetry": 0.0}, "Tl": {"Vzz_1e21_V_per_m2": -8.44, "asymmetry": 0.0}, "Cl1": {"Vzz_1e21_V_per_m2": 3.59, "asymmetry": 0.0, "Vzz_axis": "along c (towards a neighbouring Tl)", "isotope": "35Cl", "quadrupole_coupling_size_MHz": 7.1, "highest_NQR_line_MHz": 3.55}, "Cl2": {"Vzz_1e21_V_per_m2": -1.05, "asymmetry": 0.0, "Vzz_axis": "along c (towards a neighbouring Tl)", "isotope": "35Cl", "quadrupole_coupling_size_MHz": 2.07, "highest_NQR_line_MHz": 1.04}}}, "structure": {"cell": {"a": 4.709, "c": 19.693}, "sites": [["Fr", "2a", 0, 0, 0], ["Tl", "4e", 0, 0, 0.3314], ["Cl", "2b", 0, 0, 0.5], ["Cl", "4e", 0, 0, 0.1774]], "relaxed_in": "r²SCAN+rVV10", "starting_structure": "a guess, made by putting other elements into another crystal's structure, with its cell estimated from like compounds, by learned potentials and a fit to DFT's volumes"}, "ground_state": {"method": "r²SCAN+rVV10", "program": "dft", "energy_above_hull_meV_per_atom": 72, "magnetic_order": "none"}, "notes_on_the_results": {"notes": ["By Löwdin's projections, Cl1's p orbital along the axis of Vzz holds 1.84 electrons, and the two across it 1.93 each on average; Cl2's p orbital along the axis of Vzz holds 1.85 electrons, and the two across it 1.83 each on average. These counts move charge from anions to cations, so they compare only between sites with like neighbours, and to about 0.03 electron. In our tests an imbalance of under 0.2 electron followed the gradient poorly."]}, "run_times": {"this_property": ["r²SCAN+rVV10 single point with electric field gradients (6 atoms, 243 k-points): 8 s on 4 vCPUs (AMD EPYC).", "r²SCAN+rVV10 single point (6 atoms, 243 k-points): 8 s on 4 vCPUs (AMD EPYC).", "Together these used 64 vCPU-seconds."]}}